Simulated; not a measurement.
{"title": "On YF₃(010) with one added YF₃ unit, one Y atom takes 3 hfac in exchange for the surface's halide", "sort": "ligand exchange", "process": "A model of a step in thermal atomic layer etching. Materials and reagents are varied systematically, so this pair needn't be a known or workable etch.", "surface": "YF₃(010) with one added YF₃ unit. The reacting atom is the added Y. It starts with 6 F as neighbours, of which 1 F is terminal.", "notation": "Each energy is that of its equation's right side less the left, so it's negative where energy is released. What isn't in square brackets is a gas. hfac is hexafluoroacetylacetonate.", "series": [{"series": "On fluorides and fluorinated surfaces, a metal atom takes 3 hfac in exchange for the surface's halide", "what_changes": "the surface", "here": "YF₃(010) with one added YF₃ unit"}, {"series": "On YF₃(010) with one added YF₃ unit, one Y atom takes 3 of an anionic ligand in exchange for the surface's halide", "what_changes": "the ligand", "here": "hfac"}, {"series": "On YF₃(010) with one added YF₃ unit, one Y atom takes one hfac after another", "what_changes": "their number", "here": 3}, {"series": "On fluorides and fluorinated surfaces, a metal atom takes as many hfac as its valence", "what_changes": "the surface", "here": "YF₃(010) with one added YF₃ unit"}], "method": {"slab": "The slab was cut from the crystal, at r²SCAN+rVV10's lattice, as a stoichiometric and nonpolar one whose ending the learned potential PET-MAD chose. Both its sides were relaxed in r²SCAN+rVV10 before its lowest atoms were held. One formula unit was then put on top, in the lowest place that the potential found, as a model of a rough surface. For this record DFT relaxed all but the 36 held atoms of the slab's 148 (Y₃₇F₁₁₁), in a periodic cell of 13.02 by 13.46 Å at 71° (1.66 nm²) that is 32.5 Å high.", "dft": "Plane-wave PAW DFT in our DFT code, with a cutoff of 570 eV (around which the plane waves fade out), the Γ point alone, Gaussian smearing of 0.02 eV and a dipole correction. Each gas is one molecule in a box, at the same cutoff. Structures were converged on r²SCAN+rVV10's own forces, to 0.03 eV/Å unless a doubt says otherwise, by our optimiser, in which a learned potential only chooses the next point. Each energy is then a single point with a search for lower electronic states, magnetic ones included. The values in HSE06-D3(BJ), rev-vdW-DF2, RPBE and ωB97M-V are such single points on r²SCAN+rVV10's structures, and not those methods' own minima or saddles. RPBE has no dispersion term, so can put a state that dispersion binds, as it does a large adsorbed molecule, far too high.", "search": "Each changed surface was searched with the potential PET-MAD-S 1.6, learned from r²SCAN without spin, with D3(BJ) added, in 432 to 624 relaxations from random starts, short hot dynamics, ligands placed anew and hops of anions. Only forms in which every ligand is whole and bonded to the reacting atom, and no other metal atom has moved by over 1.6 Å, were counted. Those counts include a deeper search, from new starts and with more moves of anions, for the surface with 2 hfac on its Y atom and 2 F fewer, the surface with 3 hfac on its Y atom and 3 F fewer and the surface without its Y atom and 3 F. The vacancy was also searched without the limit on moves, which gained 0.1 eV at most. Molecules' shapes and spins were searched with the learned potential OrbMol-v2. DFT relaxed the lowest one or few of each, and its own lowest is given. A lower form may exist.", "crystal": "The bulk crystal is YF₃ in the space group Pnma, relaxed in r²SCAN+rVV10, with a 4×3×5 mesh of k-points."}, "known_errors": ["This sort missed our check against the temperatures at which chlorosilanes and TiCl₄ begin to etch fluoride powders, which tests only an order. Over 17 cases, the energy of an atom's whole removal from one flat face in r²SCAN+rVV10 put 28 of 38 like pairs (74%) in the measured order, where the mark was 75% and chance gives 50%. Those cases rest on seven slabs, and no other ligand or sort of surface was tested.", "A search with twice the effort and another seed led DFT to a form of one of the changed surfaces over 0.1 eV lower in 11 of 46 repeated cases (by up to 1.33 eV). Those repeats were made without any deeper search. On halides, slabs with 1.5 to 2.1 times the atoms changed 12 cases' energies by 0.076 eV on average (2.1% of their mean size), and by at most 0.22. VASP, on the same structures and where it found the same total moments, changed 26 cases' energies by 0.035 eV on average (1.3% of their mean size), and by at most 0.18. A finer k-mesh changed 24 cases' energies by 0.007 eV on average (0.2% of their mean size), and by at most 0.08.", "With two or more ligands on the atom, one search alone can miss a far lower form. ", "Molecules and crystals passed our check of the changes between like cases, against measured or tabulated enthalpies, which include the vibrations that these energies lack. r²SCAN+rVV10's mean errors, with their shares of the enthalpies' mean size, were 0.17 eV (5%) for 19 sublimations of halides, 0.10 eV (9%) for 13 gaseous dimers and adducts, 0.31 eV (33%) for 9 gas reactions that each exchange two to four F for Cl (half of it from InF₃ alone) and 0.33 eV (35%) for 4 reactions that form gaseous acetylacetonates. In the first two groups its values mostly lie above the enthalpies. On r²SCAN+rVV10's structures the four shares were 4, 8, 50 and 52% in HSE06-D3(BJ); 11, 10, 39 and 46% in rev-vdW-DF2; 43, 42, 41 and 53% in RPBE; 4, 5, 35 and 24% in ωB97M-V.", "Energies are electronic ones, extrapolated to no smearing, with no zero-point, thermal or entropy terms and no spin–orbit coupling. They hold for this slab and coverage, and the slab's size wasn't varied for this case.", "These are differences between minima. No barrier was calculated, nor any decomposition of the ligands, and each gas is the one written molecule, though some would condense or form larger ones."], "values": [{"quantity": "energy to take up the last ligand from its acid", "definition": "[the surface with 2 hfac on its Y atom and 2 F fewer] + Hhfac → [the surface with 3 hfac on its Y atom and 3 F fewer] + HF", "eV": {"r²SCAN+rVV10": -0.32, "HSE06-D3(BJ)": -0.1, "rev-vdW-DF2": -0.02, "RPBE": 1.36, "ωB97M-V": -0.41}, "agreement": "The 4 methods with dispersion agree on the sign, and span 0.39 eV, or 122% of r²SCAN+rVV10's value. RPBE, without dispersion, has the opposite sign to r²SCAN+rVV10."}, {"quantity": "energy for the atom to leave with its ligands", "definition": "[the surface with 3 hfac on its Y atom and 3 F fewer] → [the surface without its Y atom and 3 F] + Y(hfac)₃", "eV": {"r²SCAN+rVV10": 2.78, "HSE06-D3(BJ)": 2.18, "rev-vdW-DF2": 1.84, "RPBE": -1.74, "ωB97M-V": 2.78}, "agreement": "The 4 methods with dispersion agree on the sign, and span 0.94 eV, or 34% of r²SCAN+rVV10's value. RPBE, without dispersion, has the opposite sign to r²SCAN+rVV10."}, {"quantity": "energy for the atom to leave as its plain halide", "definition": "[the starting surface] → [the surface without its Y atom and 3 F] + YF₃", "eV": {"r²SCAN+rVV10": 3.49, "HSE06-D3(BJ)": 3.33, "rev-vdW-DF2": 3.0, "RPBE": 1.92, "ωB97M-V": 3.41}, "agreement": "The 4 methods with dispersion agree on the sign, and span 0.49 eV, or 14% of r²SCAN+rVV10's value. RPBE, without dispersion, has the same sign as r²SCAN+rVV10."}, {"quantity": "energy of the whole removal from this site", "definition": "[the starting surface] + 3 Hhfac → [the surface without its Y atom and 3 F] + Y(hfac)₃ + 3 HF", "eV": {"r²SCAN+rVV10": 1.65, "HSE06-D3(BJ)": 1.45, "rev-vdW-DF2": 1.44, "RPBE": 0.89, "ωB97M-V": 1.41}, "agreement": "The 4 methods with dispersion agree on the sign, and span 0.24 eV, or 15% of r²SCAN+rVV10's value. RPBE, without dispersion, has the same sign as r²SCAN+rVV10."}, {"quantity": "energy of the whole removal from the bulk crystal", "definition": "[one Y atom's share of the bulk crystal] + 3 Hhfac → Y(hfac)₃ + 3 HF", "eV": {"r²SCAN+rVV10": 2.98, "HSE06-D3(BJ)": 2.62, "rev-vdW-DF2": 2.56, "RPBE": 1.6, "ωB97M-V": 2.82}, "agreement": "The 4 methods with dispersion agree on the sign, and span 0.42 eV, or 14% of r²SCAN+rVV10's value. RPBE, without dispersion, has the same sign as r²SCAN+rVV10."}], "states": {"about": "All of these are r²SCAN+rVV10's, unless a key names another method. An atom's number is its place in the cell, and a bonded neighbour is any atom within about 1.3 times the sum of the covalent radii. A slab's gap and edges are those of the whole thin slab at its k-points, surface states and underside included, so they aren't the material's own. Where a molecule has no bound empty level, its LUMO is a state of its box. The dipole is the whole cell's, and is positive where its positive end is on top. Numbers differ from state to state. Positions are those of the reacting atom, its ligands and their bonded neighbours, or of the atoms around a vacancy, with the vacuum along +z.", "each": [{"state": "the starting surface", "formula": "Y₃₇F₁₁₁", "bonded_neighbours_Å": {"Y145": "F146 1.98, F148 2.11, F147 2.16, F130 2.22, F131 2.37, F105 2.49"}, "bonds_that_tie_it_to_the_surface_Å": {"Y145": [2.11, 2.16, 2.22, 2.37, 2.49]}, "bader_charges_e": {"Y145": 2.36}, "gap_eV": {"r²SCAN+rVV10": 7.2, "HSE06-D3(BJ)": 8.52}, "band_edges_from_the_vacuum_eV": {"r²SCAN+rVV10": {"highest_filled": -9.33, "lowest_empty": -2.13}, "HSE06-D3(BJ)": {"highest_filled": -10.44, "lowest_empty": -1.92}}, "dipole_e_Å": -0.48, "positions_Å": "F105 6.87 3.29 14.33; F130 4.60 3.50 15.76; F131 5.82 1.09 15.51; Y145 6.50 2.97 16.78; F146 6.09 2.66 18.69; F147 6.69 5.06 16.26; F148 8.32 2.03 16.26"}, {"state": "the surface with 2 hfac on its Y atom and 2 F fewer", "formula": "Y₃₇C₁₀H₂O₄F₁₂₁", "other_starts_relaxed_by_dft_lie_higher_by_eV": [0.0, 0.0, 0.01], "bonded_neighbours_Å": {"Y145": "F146 2.12, F131 2.21, F130 2.29, F105 2.45, F151 2.74, O173 2.27, O161 2.28, O147 2.31"}, "bonds_that_tie_it_to_the_surface_Å": {"Y145": [2.12, 2.21, 2.29, 2.45]}, "ligands'_bonds_to_metal_atoms_Å": ["hfac: O147–Y28 2.45, O147–Y145 2.31, O159–Y10 2.27", "hfac: O161–Y145 2.28, O173–Y145 2.27"], "rise_from_its_starting_place_Å": 0.03, "bader_charges_e": {"Y145": 2.37, "O147": -1.28, "O159": -1.23, "O161": -1.24, "O173": -1.23, "sum over the ligands": -1.57}, "gap_eV": {"r²SCAN+rVV10": 3.3, "HSE06-D3(BJ)": 4.14}, "dipole_e_Å": 0.08}, {"state": "the surface with 3 hfac on its Y atom and 3 F fewer", "formula": "Y₃₇C₁₅H₃O₆F₁₂₆", "other_starts_relaxed_by_dft_lie_higher_by_eV": [0.02, 0.02, 0.02], "bonded_neighbours_Å": {"Y145": "F130 2.23, F131 2.26, F105 2.47, O146 2.24, O174 2.30, O172 2.32, O160 2.37, O158 2.38"}, "bonds_that_tie_it_to_the_surface_Å": {"Y145": [2.23, 2.26, 2.47]}, "ligands'_bonds_to_metal_atoms_Å": ["hfac: O146–Y145 2.24, O158–Y145 2.38", "hfac: O160–Y31 2.61, O160–Y145 2.37, O172–Y145 2.32", "hfac: O174–Y28 2.48, O174–Y145 2.30, O186–Y10 2.33"], "rise_from_its_starting_place_Å": 0.04, "bader_charges_e": {"Y145": 2.36, "O146": -1.24, "O158": -1.22, "O160": -1.27, "O172": -1.21, "O174": -1.29, "O186": -1.23, "sum over the ligands": -2.39}, "gap_eV": {"r²SCAN+rVV10": 3.13, "HSE06-D3(BJ)": 3.97}, "band_edges_from_the_vacuum_eV": {"r²SCAN+rVV10": {"highest_filled": -7.32, "lowest_empty": -4.19}, "HSE06-D3(BJ)": {"highest_filled": -7.8, "lowest_empty": -3.84}}, "dipole_e_Å": 0.05, "positions_Å": "Y10 6.26 -0.82 14.22; Y11 9.03 8.75 14.14; Y14 1.85 -0.85 14.13; Y28 9.13 2.40 14.26; Y31 6.17 5.53 14.19; F105 7.14 3.50 14.60; F130 4.74 3.83 15.41; F131 5.85 1.33 15.26; Y145 6.22 2.92 16.82; O146 6.55 1.97 18.82; C147 5.92 1.17 19.56; C148 6.58 0.94 20.92; F149 7.86 0.57 20.77; F150 6.56 2.08 21.62; F151 5.97 0.00 21.65; C152 4.73 0.51 19.27; C153 4.02 0.75 18.09; C154 2.73 -0.07 17.86; F155 1.66 0.72 17.79; F156 2.52 -0.98 18.81; F157 2.82 -0.76 16.68; O158 4.29 1.57 17.19; H159 4.34 -0.20 19.98; O160 6.90 5.19 16.67; C161 6.90 6.07 17.59; C162 8.08 7.07 17.58; F163 8.13 7.80 18.69; F164 8.02 7.95 16.55; F165 9.22 6.39 17.48; C166 6.00 6.18 18.63; C167 4.98 5.23 18.83; C168 3.88 5.52 19.87; F169 4.08 6.66 20.54; F170 3.81 4.52 20.76; F171 2.70 5.61 19.24; O172 4.87 4.14 18.26; H173 6.07 7.02 19.31; O174 8.27 1.93 16.53; C175 8.93 1.33 17.46; C176 9.86 2.27 18.25; F177 10.90 2.66 17.51; F178 10.33 1.72 19.37; F179 9.17 3.38 18.58; C180 8.88 0.00 17.81; C181 7.98 -0.93 17.24; C182 8.00 -2.35 17.87; F183 9.22 -2.72 18.27; F184 7.19 -2.34 18.95; F185 7.53 -3.27 17.02; O186 7.12 -0.73 16.38; H187 9.52 -0.33 18.61"}, {"state": "Hhfac", "formula": "C₅H₂O₂F₆", "bonded_neighbours_Å": {"H1": "O14 1.01"}, "bader_charges_e": {"H1": 0.65, "O14": -1.16}}, {"state": "HF", "formula": "HF", "bonded_neighbours_Å": {"H1": "F2 0.92"}, "bader_charges_e": {"H1": 0.72, "F2": -0.72}}, {"state": "the surface without its Y atom and 3 F", "formula": "Y₃₆F₁₀₈", "bonded_neighbours_Å": {"F130": "Y32 2.22, Y31 2.22", "F131": "Y10 2.22, Y32 2.22", "F105": "Y28 2.27, Y31 2.39, Y32 2.46", "Y28": "8 F at 2.22 to 2.46", "Y31": "8 F at 2.22 to 2.45"}, "gap_eV": {"r²SCAN+rVV10": 7.86, "HSE06-D3(BJ)": 9.2}, "dipole_e_Å": 0.0, "positions_Å": "Y28 9.03 2.39 14.11; Y31 6.16 5.57 14.11; F105 6.96 3.32 14.15; F130 4.95 4.20 15.37; F131 5.91 1.01 15.37"}, {"state": "Y(hfac)₃", "formula": "YC₁₅H₃O₆F₁₈", "bonded_neighbours_Å": {"Y1": "O28 2.25, O42 2.25, O30 2.25, O2 2.25, O14 2.25, O16 2.25"}, "bader_charges_e": {"Y1": 2.35, "O2": -1.24, "O14": -1.24, "O16": -1.24, "O28": -1.24, "O30": -1.24, "O42": -1.24}, "homo_lumo_gap_eV": {"r²SCAN+rVV10": 3.3, "HSE06-D3(BJ)": 4.12}, "positions_Å": "Y1 10.04 10.18 11.54; O2 8.69 10.52 9.77; C3 8.68 10.13 8.57; C4 7.49 10.67 7.76; F5 7.51 10.25 6.49; F6 7.51 12.00 7.75; F7 6.34 10.27 8.31; C8 9.61 9.29 7.96; C9 10.69 8.77 8.67; C10 11.69 7.85 7.95; F11 12.91 8.38 8.01; F12 11.38 7.66 6.66; F13 11.72 6.66 8.55; O14 10.96 8.98 9.88; H15 9.48 9.03 6.92; O16 8.57 11.07 13.00; C17 7.75 10.60 13.82; C18 6.98 11.67 14.61; F19 7.84 12.45 15.27; F20 6.28 12.44 13.77; F21 6.12 11.14 15.50; C22 7.48 9.25 14.06; C23 8.15 8.25 13.36; C24 7.82 6.78 13.66; F25 8.91 6.14 14.09; F26 7.40 6.18 12.54; F27 6.87 6.64 14.58; O28 9.04 8.41 12.49; H29 6.74 8.98 14.80; O30 11.85 10.02 12.85; C31 12.83 10.77 13.11; C32 13.83 10.17 14.12; F33 13.20 9.90 15.27; F34 14.85 10.98 14.38; F35 14.32 9.02 13.64; C36 13.08 12.04 12.60; C37 12.20 12.62 11.69; C38 12.51 14.02 11.13; F39 13.64 14.53 11.63; F40 11.51 14.86 11.42; F41 12.63 13.96 9.80; O42 11.13 12.13 11.24; H43 13.96 12.58 12.90"}, {"state": "YF₃", "formula": "YF₃", "bonded_neighbours_Å": {"Y1": "F2 1.99, F4 1.99, F3 1.99"}, "bader_charges_e": {"Y1": 2.32, "F4": -0.77}}]}, "run_times": ["r²SCAN+rVV10 relaxation in our DFT code, with the learned potential PET-MAD choosing the steps, 11 runs (144 to 187 atoms): 86 to 427 s each on 16 vCPUs (AMD EPYC, Intel Xeon).", "r²SCAN+rVV10 single point in our DFT code, with a search for lower electronic states, 11 runs (144 to 187 atoms): 148 to 1,157 s each on 16 vCPUs (AMD EPYC, AMD EPYC 9755, Intel Xeon, Intel Xeon Platinum 8488C).", "search for low forms with the learned potential PET-MAD and D3(BJ), 10 runs (144 to 187 atoms): 3,026 to 7,733 s each on 16 vCPUs (AMD EPYC, Intel Xeon).", "rev-vdW-DF2 single point in our DFT code, with a search for lower electronic states, 5 runs (144 to 187 atoms): 72 to 237 s each on 16 vCPUs (AMD EPYC, Intel Xeon).", "RPBE single point in our DFT code, with a search for lower electronic states, 5 runs (144 to 187 atoms): 53 to 310 s each on 16 vCPUs (AMD EPYC, Intel Xeon).", "HSE06-D3(BJ) single point in our DFT code, with a search for lower electronic states, 5 runs (144 to 187 atoms): 21 to 29 s each on one H100.", "ωB97M-V single point in our DFT code, with a search for lower electronic states, 5 runs (144 to 187 atoms): 54 to 101 s each on one H100.", "search for a molecule's low forms with the learned potential OrbMol-v2, 4 runs (2 to 43 atoms): 13 to 471 s each on 8 vCPUs (AMD EPYC, Intel Xeon).", "r²SCAN+rVV10 relaxation of a molecule in our DFT code, with the learned potential OrbMol-v2 choosing the steps, 4 runs (2 to 43 atoms): 12 to 99 s each on 16 vCPUs (AMD EPYC, Intel Xeon).", "r²SCAN+rVV10 single point of a molecule in our DFT code, with a search for lower electronic states, 2 runs (15 to 43 atoms): 29 to 141 s each on 16 vCPUs (AMD EPYC).", "rev-vdW-DF2 single point of a molecule in our DFT code, with a search for lower electronic states, 2 runs (15 to 43 atoms): 20 to 117 s each on 16 vCPUs (AMD EPYC, Intel Xeon).", "RPBE single point of a molecule in our DFT code, with a search for lower electronic states, 2 runs (15 to 43 atoms): 13 to 71 s each on 16 vCPUs (AMD EPYC, Intel Xeon).", "HSE06-D3(BJ) single point of a molecule in our DFT code, with a search for lower electronic states, 2 runs (15 to 43 atoms): 13 to 19 s each on one H200.", "ωB97M-V single point of a molecule in our DFT code, with a search for lower electronic states, 2 runs (15 to 43 atoms): 22 to 40 s each on one H200.", "r²SCAN+rVV10 single point of a molecule in our DFT code, with a search for lower electronic states, 2 runs (2 to 4 atoms): 32 to 41 s each on 8 vCPUs (AMD EPYC).", "rev-vdW-DF2 single point of a molecule in our DFT code, with a search for lower electronic states, 2 runs (2 to 4 atoms): 18 to 20 s each on 8 vCPUs (AMD EPYC).", "RPBE single point of a molecule in our DFT code, with a search for lower electronic states, 2 runs (2 to 4 atoms): 9 to 12 s each on 8 vCPUs (AMD EPYC).", "HSE06-D3(BJ) single point of a molecule in our DFT code, with a search for lower electronic states, 2 runs (2 to 4 atoms): 19 to 25 s each on 8 vCPUs (AMD EPYC).", "ωB97M-V single point of a molecule in our DFT code, with a search for lower electronic states, 2 runs (2 to 4 atoms): 66 to 103 s each on 8 vCPUs (AMD EPYC).", "r²SCAN+rVV10 single point of the bulk crystal in our DFT code, with a search for lower electronic states (16 atoms): 11 s on 16 vCPUs (AMD EPYC).", "rev-vdW-DF2 single point of the bulk crystal in our DFT code, with a search for lower electronic states (16 atoms): 7 s on 16 vCPUs (AMD EPYC).", "RPBE single point of the bulk crystal in our DFT code, with a search for lower electronic states (16 atoms): 6 s on 16 vCPUs (AMD EPYC).", "HSE06-D3(BJ) single point of the bulk crystal in our DFT code, with a search for lower electronic states (16 atoms): 19 s on one H100.", "ωB97M-V single point of the bulk crystal in our DFT code, with a search for lower electronic states (16 atoms): 21 s on one H100."]}